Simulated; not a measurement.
{"formula": "LiF", "space_group": "Fm-3m", "property": "relaxed structure and ground state", "method": {"name": "B3LYP", "program": "dft", "in_general": "The crystal is relaxed with density functional theory in a plane-wave PAW code, using B3LYP, a hybrid functional that was fitted to molecules, with a fifth of exact exchange, with spin. DFT starts from a learned potential's guess (PET-MAD or PET-OMat) where that lies near the starting structure, and from the starting structure too where the guess goes far. A few collinear magnetic orders are tried wherever a moment survives, and the relaxation keeps the starting symmetry unless such an order lowers it. All this is at 0 K, for perfectly ordered crystals, without zero-point energy, spin–orbit coupling, a Hubbard U or long-range dispersion forces. Here r²SCAN relaxes each crystal first and searches its magnetic orders. B3LYP then relaxes it again on a coarser k-mesh, and its energy is corrected to the usual mesh by the change that r²SCAN shows between the two. In HSE06, where we tested it, that leaves an error of about 2 meV per atom in an insulator, and up to 20 in a metal. Where both functionals give a crystal no moments and a gap of over 0.15 eV, and r²SCAN shows that the coarser mesh displaces its structure, that is corrected in the same way."}, "structure": {"cell": {"a": 4.023}, "sites": [["Li", "4a", 0, 0, 0], ["F", "4b", 0.5, 0.5, 0.5]], "relaxed_in": "B3LYP", "starting_structure": "a measured one from the Crystallography Open Database", "before_relaxation": {"space_group": "Fm-3m", "cell": {"a": 4.028}, "sites": [["Li", "4a", 0, 0, 0], ["F", "4b", 0.5, 0.5, 0.5]]}}, "values": {"volume_Å3_per_atom": 8.14, "density_g_per_cm3": 2.65, "formation_energy_eV_per_atom": -3.232, "band_gap_eV": 11.73, "least_direct_gap_eV": 11.73, "magnetic_order": "none"}, "measured": ["Measured at an unlisted temperature: a = 4.028 Å (Ott, Zeitschrift für Kristallographie, 1926; COD 1010990). Cells that old were often given in kX units, and so may be 0.2% too short. The relaxed volume is 0.4% smaller."], "notes_on_the_results": {"notes": ["Relaxed LiF: space group Fm-3m, 2 atoms in the primitive cell, 8.14 Å³ per atom, 2.65 g/cm³", "Neighbours: Li has 6 F at 2.01 Å [LiF₆ octahedron]. F has 6 Li at 2.01 Å. The shortest Li–Li distance is 2.84 Å.", "Formation energy: −3.232 eV per atom, from bcc Li (space group Im-3m) and F₂ molecules.", "Magnetism: no moments.", "r²SCAN had relaxed the crystal to 7.94 Å³ per atom.", "Band gap (B3LYP): 11.73 eV, direct, at Γ. On this structure r²SCAN's gap is 10.09 eV, and direct."]}, "run_times": {"this_calculation": ["r²SCAN single point, 4 runs (2 atoms): from 1 s (8×8×8 k-mesh, spin-polarised) to 1 s (6×6×6 k-mesh) on 4 vCPUs (Intel Xeon), summing to 4 s.", "r²SCAN relaxation (2 atoms, 8×8×8 k-mesh, 4 steps): 2 s on 4 vCPUs (Intel Xeon).", "B3LYP relaxation (2 atoms, 6×6×6 k-mesh, 4 steps): 3 s on 16 vCPUs (Intel Xeon).", "r²SCAN single point with band energies, 2 runs (2 atoms, 8×8×8 k-mesh): 2 s (bands at 132 k-points) and 2 s (bands at 9 k-points) on 4 vCPUs (Intel Xeon).", "B3LYP single point with band energies (2 atoms, 7×7×7 k-mesh, bands at 1 k-point): 5 s on 16 vCPUs (Intel Xeon).", "Together these used 2.8 vCPU-minutes."]}}